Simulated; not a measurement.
{"formula": "C12H28Cl2CuN4O10", "space_group": "P-1", "property": "refractive index and optical absorption", "method": {"name": "r²SCAN+rVV10 by independent particles, moved to HSE06's gap, without excitons, local fields, phonons or spin–orbit coupling", "program": "dft", "known_error": "We have no test on magnets, and in our tests on 54 other crystals with direct gaps over 1.2 eV, it missed the refractive index measured below the gap by 3% on average."}, "notes": ["In a magnet one shift for all transitions is crude, and those within an ion's own shell, which colour many such crystals, are missing.", "The onsets share the error of HSE06's gap. In our tests on nine magnetic oxides of copper, HSE06's gap was always wider than the measured one, by 1.4 eV on average.", "Coordinates of k are in the reciprocal axes of the conventional cell.", "The remaining notes are on the crystal's structure and ground state.", "Without a U, the gap in r²SCAN+rVV10 of a compound with moments on an open d shell can be several times too narrow.", "r²SCAN+rVV10 can choose the wrong magnetic order, or give one to a crystal that really has none."], "caution": "The crystal's structure or ground state is in some doubt; see the notes after the results.", "values": {"refractive_index_at_long_wavelengths": 1.62, "electronic_permittivity": 2.63, "refractive_index_at_589_nm": 1.64, "refractive_index_at_589_nm_by_polarisation": {"at 23° from a": 1.62, "at 38° from b": 1.63, "at 42° from c": 1.66}, "birefringence_at_long_wavelengths": 0.03, "birefringence_at_589_nm": 0.035, "abbe_number": 62, "onset_of_direct_absorption_at_1_per_μm_eV": 4.69, "onset_above_band_gap_eV": 1.04, "onset_of_direct_absorption_at_10_per_μm_eV": 5.25, "direct_absorption_at_589_nm_per_μm": 0, "efficiency_of_an_ideal_solar_cell_0.5_μm_thick_by_direct_absorption_percent": 0.0}, "structure": {"cell": {"a": 6.894, "b": 8, "c": 9.438, "alpha": 105.42, "beta": 107.68, "gamma": 99.82}, "sites": [["N", "2i", 0.0562, 0.957, 0.2095], ["N", "2i", 0.2436, 0.2257, 0.1012], ["H", "2i", 0.018, 0.3026, 0.4924], ["H", "2i", 0.0613, 0.4898, 0.1765], ["H", "2i", 0.0783, 0.126, 0.7964], ["H", "2i", 0.1659, 0.885, 0.2188], ["H", "2i", 0.1539, 0.535, 0.3827], ["H", "2i", 0.1641, 0.8103, 0.867], ["H", "2i", 0.1763, 0.0532, 0.4577], ["H", "2i", 0.1827, 0.8966, 0.6378], ["H", "2i", 0.2349, 0.3039, 0.0312], ["H", "2i", 0.2773, 0.5508, 0.7921], ["H", "2i", 0.3764, 0.1833, 0.1043], ["H", "2i", 0.3924, 0.3411, 0.4984], ["H", "2i", 0.4249, 0.4556, 0.2954], ["H", "2i", 0.4532, 0.1783, 0.3658], ["Cu", "1a", 0, 0, 0], ["C", "2i", 0.0406, 0.7998, 0.6253], ["C", "2i", 0.096, 0.7077, 0.7475], ["C", "2i", 0.1001, 0.4277, 0.268], ["C", "2i", 0.1334, 0.1094, 0.3623], ["C", "2i", 0.2836, 0.3464, 0.2632], ["C", "2i", 0.33, 0.2443, 0.3786], ["O", "2i", 0.254, 0.6224, 0.7234], ["O", "2i", 0.3238, 0.5966, 0.0481], ["O", "2i", 0.3159, 0.286, 0.7799], ["O", "2i", 0.4181, 0.8078, 0.3039], ["O", "2i", 0.503, 0.9011, 0.1068], ["Cl", "2i", 0.4813, 0.755, 0.1693]], "relaxed_in": "r²SCAN+rVV10", "starting_structure": "a measured one from the Crystallography Open Database"}, "ground_state": {"method": "r²SCAN+rVV10", "program": "dft", "energy_above_hull_meV_per_atom": 443, "magnetic_order": "ferromagnetic", "kind_of_order_is_decided_in_this_method": false}, "notes_on_the_results": {"notes": ["Every transition is moved up by 1.85 eV, which makes the least direct gap 4.40 eV, as in HSE06. The band gap in HSE06 is 3.65 eV, and without a phonon or the flip of a spin nothing is absorbed between the two.", "The transition across r²SCAN+rVV10's least direct gap, at the zone-boundary point k = (0, 0, 0.5), is forbidden or nearly so: its Kane energy 2|p|²/m is under 0.01 eV. No transition at that point up to 3.0 eV higher has a mean Kane energy of 1 eV.", "Some polarisation reaches 1 per μm at 4.40 eV, and each has done so by 8.04 eV. But they don't all reach it at once until 8.26 eV.", "Up to 11 eV, the mean ε₂, smoothed by 0.1 eV, has peaks of 0.71 at 5.3 eV, 0.45 at 6.1 eV, 0.47 at 6.6 eV and 0.57 at 8.4 eV.", "The remaining notes are on the crystal's structure and ground state.", "The magnetic order is undecided, since the lowest states are too close to rank with confidence."]}, "run_times": {"this_property": ["HSE06 single point with band energies (57 atoms, 18 k-points, bands at 7 k-points, spin-polarised): 57 s on 16 vCPUs (AMD EPYC).", "r²SCAN+rVV10 single point with independent-particle optics (57 atoms, 96 k-points, 48-point k-mesh for the optics, 218 bands, k·p interpolation between the k-points, spin-polarised): 92 s on 16 vCPUs (AMD EPYC).", "r²SCAN+rVV10 single point with independent-particle optics (57 atoms, 96 k-points, 1 k-point for the optics, 76 empty bands, spin-polarised): 2.1 min on 16 vCPUs (AMD EPYC).", "Together these used 74 vCPU-minutes."]}}